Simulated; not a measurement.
{"material": "amorphous Sn₄₅Al₃₅Zn₂₀ oxide", "family": "amorphous oxide semiconductors", "design": {"base": "Sn", "second": "Al", "second_percent": 35, "third": "Zn", "third_percent": 20, "fourth": null, "fourth_percent": 0}, "nominal_atomic_percent": {"Al": 13.33, "O": 61.9, "Sn": 17.14, "Zn": 7.62}, "method": "One cell of this glass, which learned potentials quenched from the melt and DFT then relaxed. One cell's values scatter about the glass's. Springs kept the hot anions from pairing. So fast a quench leaves more disorder than a real glass has, and the composition may really crystallise or unmix. VASP then calculated the cells in r²SCAN+rVV10 at one k-point, without spin. A cell counts as relaxed if no force is over 0.15 eV/Å. A learned potential proposes how the ions follow a strain or a field, and directions in which it slides are pinned. That can leave one cell's modulus a fifth too high. The moduli are Voigt's averages, an upper bound. Neighbours are counted within 1.32 times the cation's usual distance to its three nearest anions, and their means are over the cations. The mean bond length averages each kind of bond's median. The formation energy is from the elements' crystals and molecules, whose runs had their own cutoff and k-meshes, with no correction. The electrons' responses are plain r²SCAN's. The spectrum is of independent electrons on a finer mesh, with the empty bands raised by HSE06's shift. Tauc's line is fitted where α is 30,000 to 200,000 per cm, and no gap is given where it ends well below the cells' lowest transitions. The index is at 633 nm, from ε∞ in a finite field, with that spectrum's dispersion.", "check_against_measurements": {"summary": "Against measurements on dense films and bulk glasses of oxides and oxynitrides, this method's mean error, and its root-mean-square error in a change, were: density 1% low and 5% (45 cases); Young's modulus 18% low and 21% (29 cases); index 1% high and 3% (34 cases); dielectric constant κ 3% low and 37% (76 cases); Tauc gap 13% low and 23% (31 cases, and 1 with no value). Over amorphous materials of all sorts, they were 1% high and 2% for 50 bond lengths, and 1% high and 13% for 53 coordination numbers. No formation energy or thermal conductivity was compared.", "properties": {"density": {"bar": "met", "least_change_taken_as_resolved": "12%"}, "Young's modulus": {"bar": "missed, with an error in a change of 21% (23% among films), against a bar of 11% and 64% for predicting no change", "least_change_taken_as_resolved": "26%"}, "refractive index": {"bar": "missed, with an error in a change of 4.1% among films, against a bar of 3.5% and 19% for predicting no change", "least_change_taken_as_resolved": "7%"}, "dielectric constant κ": {"bar": "missed, with an error in a change of 37% (45% among films), against a bar of 15% and 90% for predicting no change", "least_change_taken_as_resolved": "57%"}, "mean bond length": {"bar": "missed, with an error in a change of 2.7% among films, against a bar of 2% and 22% for predicting no change", "least_change_taken_as_resolved": "4%"}, "mean coordination number": {"bar": "missed, with an error in a change of 13% (15% among films), against a bar of 10% and 69% for predicting no change", "least_change_taken_as_resolved": "17%"}}}, "atoms_in_the_cell": {"Al": 12, "O": 59, "Sn": 17, "Zn": 7}, "density_g_per_cm3": 5.353, "youngs_modulus_gpa": 124.606, "mean_coordination": 5.0, "mean_bond_length_angstrom": 1.966, "formation_energy_ev_per_atom": -2.171, "static_dielectric_constant": 11.022, "refractive_index": 1.915, "bulk_modulus_gpa": 106.414, "shear_modulus_gpa": 47.747, "electronic_dielectric_constant": 3.538, "hse06_gap_between_levels_at_gamma_ev": 2.914, "failures": [], "structure_from_the_learned_potential": {"cubic_cell_side_angstrom": 10.514, "positions_angstrom": {"Al": [[2.545, 4.884, 5.498], [6.949, 9.326, 0.299], [4.447, 8.394, 2.157], [6.332, 0.513, 2.466], [6.875, 2.214, 0.27], [7.417, 4.122, 5.862], [4.572, 4.424, 10.491], [1.904, 9.377, 8.36], [2.326, 8.187, 4.264], [9.178, 0.618, 1.833], [5.262, 7.037, 10.081], [1.046, 7.55, 1.584]], "O": [[5.084, 9.774, 3.0], [8.737, 6.529, 8.475], [6.029, 0.458, 0.624], [0.572, 1.64, 8.626], [3.415, 5.938, 6.676], [2.276, 10.359, 6.966], [6.448, 4.144, 7.419], [3.23, 1.018, 4.263], [0.566, 0.064, 1.92], [6.043, 6.859, 5.661], [0.83, 4.498, 5.907], [2.349, 10.23, 9.857], [8.828, 9.265, 5.168], [3.034, 3.252, 6.37], [1.455, 2.579, 2.998], [5.396, 8.417, 0.644], [0.031, 7.067, 5.885], [7.763, 1.881, 1.855], [4.799, 6.744, 2.704], [3.748, 4.137, 1.493], [6.079, 5.463, 10.406], [9.854, 4.541, 3.31], [0.526, 1.627, 5.565], [3.032, 1.438, 1.085], [7.707, 9.417, 9.172], [0.896, 5.655, 8.738], [5.621, 7.127, 8.41], [7.861, 6.988, 3.662], [8.02, 7.771, 0.422], [0.171, 8.942, 8.095], [9.084, 3.944, 8.036], [8.347, 2.769, 5.178], [3.36, 1.92, 8.555], [8.504, 0.666, 7.125], [6.37, 4.282, 4.466], [1.438, 5.802, 1.59], [1.132, 9.397, 4.595], [7.83, 9.882, 1.908], [5.496, 1.498, 6.596], [9.568, 0.693, 0.057], [7.415, 1.683, 9.167], [2.629, 8.223, 2.396], [0.317, 2.933, 0.313], [5.96, 9.418, 6.386], [10.339, 7.611, 2.844], [6.708, 0.602, 4.273], [3.397, 4.25, 4.026], [2.217, 6.427, 4.337], [3.775, 8.69, 5.167], [8.04, 3.672, 10.46], [3.667, 6.336, 10.454], [3.919, 4.448, 8.844], [0.46, 8.127, 0.089], [9.567, 1.011, 3.548], [5.279, 2.78, 10.241], [3.011, 8.023, 8.131], [5.394, 2.081, 2.659], [5.087, 10.157, 8.827], [8.634, 5.388, 5.837]], "Sn": [[9.367, 8.227, 9.47], [4.664, 3.098, 7.543], [1.852, 1.738, 7.103], [3.502, 2.553, 2.825], [4.841, 0.007, 5.027], [3.118, 5.68, 2.624], [8.489, 0.742, 5.194], [2.763, 6.083, 8.636], [1.113, 0.705, 3.8], [7.499, 5.003, 9.034], [9.358, 2.397, 9.343], [6.742, 0.206, 7.901], [4.643, 7.691, 6.777], [4.203, 0.86, 10.066], [9.677, 6.287, 4.229], [10.163, 5.534, 7.214], [1.141, 1.06, 0.245]], "Zn": [[10.472, 9.007, 6.164], [7.388, 8.13, 5.425], [6.128, 6.059, 3.906], [0.439, 4.068, 1.803], [8.54, 8.067, 2.238], [7.095, 3.002, 3.323], [10.278, 3.285, 4.753]]}}, "structure_relaxed_by_dft": {"cubic_cell_side_angstrom": 10.511, "positions_angstrom": {"Al": [[2.549, 4.886, 5.496], [6.94, 9.327, 0.296], [4.444, 8.393, 2.156], [6.331, 0.508, 2.459], [6.871, 2.219, 0.28], [7.409, 4.123, 5.861], [4.566, 4.421, 10.486], [1.913, 9.38, 8.353], [2.328, 8.177, 4.268], [9.175, 0.601, 1.831], [5.272, 7.032, 10.091], [1.036, 7.558, 1.587]], "O": [[5.083, 9.768, 3.006], [8.749, 6.528, 8.481], [6.021, 0.456, 0.62], [0.576, 1.638, 8.607], [3.421, 5.935, 6.673], [2.301, 10.358, 6.958], [6.46, 4.145, 7.425], [3.228, 1.019, 4.254], [0.568, 0.07, 1.91], [6.04, 6.845, 5.674], [0.842, 4.481, 5.929], [2.352, 10.227, 9.85], [8.825, 9.266, 5.197], [3.044, 3.25, 6.357], [1.447, 2.583, 2.996], [5.384, 8.424, 0.642], [0.041, 7.062, 5.892], [7.756, 1.864, 1.857], [4.796, 6.741, 2.697], [3.742, 4.138, 1.487], [6.076, 5.453, 10.402], [9.85, 4.547, 3.318], [0.521, 1.606, 5.56], [3.022, 1.442, 1.084], [7.699, 9.431, 9.164], [0.9, 5.667, 8.735], [5.627, 7.12, 8.418], [7.848, 6.986, 3.668], [7.994, 7.761, 0.398], [0.182, 8.947, 8.089], [9.098, 3.943, 8.042], [8.352, 2.774, 5.171], [3.367, 1.92, 8.546], [8.508, 0.687, 7.131], [6.344, 4.267, 4.476], [1.427, 5.808, 1.591], [1.136, 9.391, 4.583], [7.819, 9.867, 1.9], [5.495, 1.507, 6.583], [9.562, 0.682, 0.053], [7.407, 1.693, 9.164], [2.628, 8.213, 2.394], [0.325, 2.937, 0.294], [5.955, 9.42, 6.389], [10.327, 7.612, 2.848], [6.711, 0.613, 4.269], [3.385, 4.243, 4.019], [2.216, 6.418, 4.34], [3.774, 8.687, 5.168], [8.046, 3.668, 10.467], [3.675, 6.328, 10.458], [3.912, 4.445, 8.841], [0.437, 8.145, 0.098], [9.566, 0.991, 3.544], [5.276, 2.782, 10.237], [3.017, 8.024, 8.131], [5.387, 2.08, 2.647], [5.076, 10.158, 8.817], [8.628, 5.385, 5.841]], "Sn": [[9.357, 8.248, 9.456], [4.667, 3.104, 7.538], [1.857, 1.738, 7.087], [3.496, 2.556, 2.82], [4.838, 0.011, 5.026], [3.111, 5.68, 2.616], [8.496, 0.746, 5.2], [2.772, 6.084, 8.632], [1.119, 0.703, 3.793], [7.512, 5.002, 9.041], [9.354, 2.384, 9.331], [6.737, 0.22, 7.893], [4.652, 7.695, 6.783], [4.2, 0.863, 10.066], [9.669, 6.291, 4.237], [10.161, 5.531, 7.215], [1.139, 1.06, 0.236]], "Zn": [[10.489, 9.01, 6.159], [7.384, 8.122, 5.417], [6.113, 6.049, 3.915], [0.407, 4.076, 1.79], [8.524, 8.034, 2.22], [7.095, 2.953, 3.366], [10.293, 3.282, 4.747]]}}, "run_times": ["melt and quench on the learned potential PET-MAD-S 1.6 (with VASP's single points, to correct its pressure), 6 runs (95 to 102 atoms): 2,345 to 5,993 s each on 16 vCPUs (AMD EPYC, Intel Xeon).", "r²SCAN+rVV10 relaxation in VASP, 6 runs (95 to 102 atoms): 569 to 2,147 s each on 16 vCPUs (AMD EPYC).", "r²SCAN response to a field in VASP, 4 runs (95 to 102 atoms): 1,137 to 2,718 s each on 16 vCPUs (AMD EPYC, Intel Xeon).", "r²SCAN+rVV10 force constants in VASP, 4 runs (95 to 102 atoms): 1,205 to 1,869 s each on 16 vCPUs (AMD EPYC).", "r²SCAN+rVV10 elastic constants in VASP, 6 runs (95 to 102 atoms): 1,687 to 3,046 s each on 16 vCPUs (AMD EPYC).", "HSE06 levels in VASP, 4 runs (95 to 102 atoms): 169 to 297 s each on 16 vCPUs (AMD EPYC, Intel Xeon).", "r²SCAN optical spectrum in VASP, 4 runs (95 to 102 atoms): 1,223 to 1,544 s each on 16 vCPUs (AMD EPYC, Intel Xeon)."]}